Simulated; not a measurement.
{"formula": "BaPd2", "space_group": "Fd-3m", "property": "electron–phonon coupling and superconductivity", "method": {"name": "Harmonic phonons and their coupling to the electrons by linear response in r²SCAN, without spin–orbit coupling, and then the isotropic Eliashberg equations, with an assumed μ* of 0.13, the conventional value (arXiv:cond-mat/9604124), which we take at the phonons' root mean square energy", "program": "dft", "known_error": "In our tests on 39 superconductors it gave 0.3 to 5.5 times the measured transition temperature, and typically 1.3 times, on 20 its λ was typically 1.5 times the value inferred from experiment, and a few metals that hardly superconduct, or don't, got transitions of up to 12 K."}, "notes": ["The mesh of phonons stands for a supercell 11 Å wide. The electrons' smearing of 0.4 eV, with which the phonons were calculated, can hide a weak charge-density wave. For the sums over the Fermi surface, the phonons and their coupling were interpolated onto a much denser mesh.", "A transition temperature of zero means that none was found down to 0.1 K."], "values": {"electron_phonon_coupling_lambda": 0.13, "lambda_by_the_element_that_moves": {"Ba": 0.05, "Pd": 0.08}, "three_lowest_branches_share_of_lambda_percent": 37, "most_strongly_coupled_share_of_the_zone_that_gives_half_of_lambda_percent": 20, "superconducting_temperature_K": 0.0, "superconducting_temperature_at_other_mu_star_K": {"0.10": 0, "0.16": 0}, "superconducting_temperature_anisotropic_K": 0.0, "sommerfeld_coefficient_with_phonon_enhancement_mJ_per_K2_per_mol_of_formula_units": 1.6, "states_of_both_spins_at_fermi_level_per_eV_per_atom": 0.2, "plasma_energy_eV": 2.0, "root_mean_square_fermi_speed_1e6_m_per_s": 0.4, "coupling_weighted_logarithmic_mean_phonon_energy_meV": 8.4, "coupling_weighted_root_mean_square_phonon_energy_meV": 10, "lambda_times_mean_square_phonon_energy_meV2": 14, "phonon_energy_below_which_half_of_lambda_lies_meV": 9.6, "highest_phonon_energy_meV": 23}, "structure": {"origin_choice": 2, "cell": {"a": 8.013}, "sites": [["Ba", "8a", 0.125, 0.125, 0.125], ["Pd", "16d", 0.5, 0.5, 0.5]], "relaxed_in": "r²SCAN", "starting_structure": "a calculated one from the Materials Project"}, "ground_state": {"method": "r²SCAN", "program": "dft", "energy_above_hull_meV_per_atom": 0, "magnetic_order": "none"}, "notes_on_the_results": {"notes": ["With an eighth of the points on the mesh for the Fermi surface, λ comes out 2% higher. The full mesh's density of states is within 3% of the converged one. The phonons' own mesh wasn't refined."]}, "run_times": {"this_property": ["r²SCAN single point, 2 runs (6 atoms): 4 s (4×4×4 k-mesh) and 4 s (9×9×9 k-mesh) on 4 vCPUs.", "r²SCAN relaxation (6 atoms, 7×7×7 k-mesh, 2 steps): 6 s on 4 vCPUs (Intel Xeon).", "r²SCAN DFPT electron–phonon coupling with its ground state, Boltzmann resistivity and Eliashberg equations (6 atoms, 6×6×6 k-mesh, 2×2×2 q-mesh, 16×16×16 fine k- and q-mesh): 8.7 min on 16 vCPUs (AMD EPYC).", "Together these used 2.3 vCPU-hours."]}}